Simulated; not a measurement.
{"formula": "K2SnTeSe2", "space_group": "P-1", "property": "relaxed structure and formation energy", "method": {"name": "r²SCAN+rVV10", "program": "dft"}, "notes": ["A learned potential took the relaxation's first steps, and DFT finished it. No distortion of lower symmetry was looked for, except any that an order of spins or orbitals brings, so the crystal may be unstable against one.", "The values with spin–orbit coupling rest on a further run, with no atom moved. All the others leave it out.", "The hull is built from a list of measured and predicted phases of these elements, in the same method. Most of those were relaxed by a learned potential and then loosely by DFT, which in a few left the potential's cell as it was.", "A label such as K1 counts that element's sites, in the structure's order.", "Our list of phases has no other structure of this formula, so none was compared.", "The gap in r²SCAN+rVV10 is typically 20 to 30% too narrow, by our tests."], "values": {"formation_energy_eV_per_atom": -0.948, "energy_above_hull_meV_per_atom": 33, "cohesive_energy_eV_per_atom": 3.15, "band_gap_eV": 1.47, "gap_is_direct": false, "least_direct_gap_eV": 1.75, "density_g_per_cm3": 3.88, "volume_Å3_per_atom": 34.44, "magnetic_order": "none", "formation_energy_with_spin_orbit_eV_per_atom": -0.946, "band_gap_with_spin_orbit_eV": 1.43, "least_direct_gap_with_spin_orbit_eV": 1.71, "dimensions_of_bonding": 3, "is_polar": false, "nearest_neighbours_Å": {"Sn–Se": 2.48, "Sn–Te": 2.8, "K–Se": 3.3}, "neighbours": {"K1": "5 Se at 3.30 to 3.59 Å and 1 Te at 3.48 Å [KSe₅Te octahedron, angles 76 to 107°]", "K2": "5 Se at 3.37 to 3.61 Å and 2 Te at 3.55 and 3.84 Å [1 more Te at 4.43 Å]", "Sn": "2 Se at 2.48 and 2.49 Å (121° apart) and 2 Te at 2.80 and 2.84 Å [SnSe₂Te₂ tetrahedron, angles 93 to 121°]", "Te": "2 Sn at 2.80 and 2.84 Å (87° apart) and 3 K (1 at 3.48, 1 at 3.55 and 1 at 3.84 Å)", "Se1": "1 Sn at 2.48 Å and 5 K at 3.30 to 3.61 Å", "Se2": "1 Sn at 2.49 Å and 5 K at 3.36 to 3.59 Å"}, "shortest_distances_of_other_pairs_Å": {"K–Sn": 3.72, "Sn–Sn": 3.89, "K–K": 3.96}, "lowest_mixture_of_other_formulas": [{"formula": "K2SnSe3", "space_group": "Cmce", "share_of_atoms": 0.667, "formation_energy_eV_per_atom": -1.053, "structure_is_by_analogy": true}, {"formula": "K2SnTe3", "space_group": "Cmce", "share_of_atoms": 0.333, "formation_energy_eV_per_atom": -0.839, "structure_is_from": "the Materials Project"}], "energy_above_that_mixture_meV_per_atom": 33}, "structure": {"cell": {"a": 6.941, "b": 7.541, "c": 8.852, "alpha": 75.55, "beta": 77.47, "gamma": 68.44}, "sites": [["K", "2i", 0.1159, 0.2195, 0.0862], ["K", "2i", 0.3766, 0.5022, 0.3081], ["Sn", "2i", 0.3334, 0.0699, 0.6967], ["Te", "2i", 0.2624, 0.9387, 0.4458], ["Se", "2i", 0.1368, 0.4166, 0.7086], ["Se", "2i", 0.3497, 0.8116, 0.9371]], "relaxed_in": "r²SCAN+rVV10", "before_relaxation": {"source": "a calculated one from the Open Quantum Materials Database", "space_group": "P-1", "cell": {"a": 7.139, "b": 7.835, "c": 9.116, "alpha": 76.02, "beta": 76.46, "gamma": 66.99}, "sites": [["K", "2i", 0.1088, 0.2116, 0.0882], ["K", "2i", 0.3638, 0.5048, 0.3128], ["Sn", "2i", 0.3388, 0.0683, 0.6955], ["Te", "2i", 0.26, 0.9445, 0.4507], ["Se", "2i", 0.1395, 0.4084, 0.7151], ["Se", "2i", 0.3571, 0.8147, 0.9277]]}}, "notes_on_the_results": {"notes": ["Through its 2 Te and 2 Se, Sn shares an edge with 1 Sn. That count leaves out K.", "The formation energy is relative to bcc K, grey Sn, trigonal Te and trigonal Se.", "No moments survive from a start with parallel spins.", "The band gap is indirect, from a point near k = (0.1, −0.07, 0.27) to the zone-boundary point k = (0.5, 0.5, 0). The least direct gap lies at a point near k = (0.39, 0.32, −0.09). Here k is in the reciprocal axes of the conventional cell."], "on_the_method": {"known_error": "On compounds with a large volume per atom in our tests, it missed measured formation enthalpies by 0.06 eV per atom and volumes by 1.7% on average. Its competing phases and elements may have used any of our builds. Put on one zero, their energies agreed within 0.13 meV per atom in nine of ten, but about one magnetic run in fifty ended in another state."}}, "run_times": {"relaxation_and_ground_state": ["The learned potential PET-MAD, first guess at the structure, which DFT may not use (12 atoms): 11 s on 4 vCPUs (Intel Xeon).", "r²SCAN+rVV10 single point, 2 runs (12 atoms): 17 s (36 k-points, spin-polarised) and 24 s (100 k-points) on 16 vCPUs (Intel Xeon).", "r²SCAN+rVV10 single point (12 atoms, 18 k-points): 14 s on 4 vCPUs (Intel Xeon).", "r²SCAN+rVV10 relaxation (12 atoms, 36 k-points, 8 steps): 28 s on 16 vCPUs (Intel Xeon).", "r²SCAN+rVV10 single point with band energies, 3 runs (12 atoms, 36 k-points): from 9 s (bands at 15 k-points) to 22 s (bands at 73 k-points) on 16 vCPUs (Intel Xeon), summing to 51 s.", "r²SCAN+rVV10+SOC single point with band energies (12 atoms, 18 k-points, bands at 16 k-points): 22 s on 16 vCPUs (Intel Xeon).", "Together these used 40 vCPU-minutes."]}}